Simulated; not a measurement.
{"material": "amorphous Ge₄₇Ga₁₉Se₃₄", "nominal_atomic_percent": {"Ga": 19.0, "Ge": 47.0, "Se": 34.0}, "how_its_cells_were_made": "A learned potential (a NEP) cooled 6 melts of about 100 atoms (starting temperature 1200 K) at 0.7 K/ps, under 0.3 GPa, and another, PET-MAD, annealed them. VASP, in r²SCAN+rVV10 without spin, then relaxed each glass's atoms and volume at 0 K. The melts were cooled under a load, which was chosen to bring six trial glasses near their measured densities. So fast a quench leaves more disorder than a real glass has, and the composition may really crystallise or unmix.", "cell": "Number 3 of 6. One cell's values scatter about the glass's.", "atoms_in_the_cell": {"Ga": 18, "Ge": 46, "Se": 33}, "structure": {"method": "A learned potential's quench, last relaxed in r²SCAN+rVV10 by our DFT code.", "cubic_cell_side_angstrom": 13.486, "positions_angstrom": {"Ga": [[9.43, 13.46, 11.29], [4.65, 7.09, 9.44], [12.09, 0.09, 9.43], [11.45, 7.6, 11.33], [5.62, 13.18, 11.97], [5.72, 6.75, 13.03], [5.8, 11.59, 5.68], [10.52, 10.06, 8.43], [2.56, 13.03, 5.01], [8.76, 13.11, 1.65], [6.75, 2.61, 0.59], [2.0, 8.31, 11.98], [12.45, 3.58, 11.1], [4.59, 0.52, 8.23], [12.22, 13.45, 13.43], [12.61, 9.99, 2.27], [2.54, 4.53, 11.47], [0.29, 8.03, 8.31]], "Ge": [[11.23, 9.71, 6.1], [12.17, 13.28, 3.75], [5.19, 6.31, 5.86], [13.39, 3.78, 6.97], [6.73, 9.7, 6.99], [11.41, 7.28, 5.84], [5.59, 8.65, 3.25], [7.13, 0.13, 5.77], [9.4, 2.71, 3.49], [6.29, 2.14, 4.33], [8.0, 4.96, 10.25], [3.76, 1.67, 4.68], [12.62, 2.14, 1.04], [8.54, 8.64, 8.32], [9.88, 12.39, 3.71], [8.05, 7.47, 10.36], [9.31, 6.75, 6.96], [2.59, 5.17, 0.35], [13.44, 3.74, 4.39], [7.57, 5.67, 2.92], [1.46, 7.27, 4.61], [0.03, 10.49, 5.81], [1.02, 9.55, 3.76], [2.11, 3.02, 3.41], [3.67, 4.74, 2.57], [0.21, 12.86, 5.64], [3.83, 6.82, 3.92], [0.1, 6.33, 6.62], [9.85, 4.92, 8.47], [11.21, 6.95, 3.4], [9.87, 5.05, 2.6], [5.17, 11.06, 3.31], [0.27, 5.7, 0.8], [7.59, 6.49, 5.24], [6.65, 4.45, 12.39], [5.75, 4.92, 9.26], [10.45, 8.88, 1.99], [11.85, 2.19, 3.33], [5.97, 3.86, 2.53], [12.12, 4.17, 13.37], [13.41, 5.94, 3.18], [1.84, 11.76, 10.05], [6.39, 12.35, 1.46], [9.76, 10.0, 4.11], [7.57, 8.89, 4.81], [5.19, 4.16, 7.06]], "Se": [[3.78, 12.12, 6.95], [1.15, 2.92, 10.47], [7.25, 3.56, 6.06], [11.8, 5.66, 9.81], [9.03, 1.95, 1.07], [4.63, 8.27, 7.27], [10.11, 12.17, 13.22], [0.15, 0.62, 7.68], [13.38, 12.88, 11.35], [2.77, 11.4, 3.15], [9.38, 8.41, 12.11], [9.48, 0.04, 5.78], [3.47, 7.47, 0.29], [3.39, 2.54, 7.03], [5.03, 0.79, 0.72], [4.75, 3.54, 10.96], [5.9, 8.37, 11.11], [10.03, 5.23, 0.2], [9.99, 12.37, 9.08], [7.02, 7.69, 1.49], [13.28, 7.83, 13.07], [1.58, 2.16, 1.18], [6.24, 11.09, 12.94], [7.39, 1.14, 11.29], [13.38, 12.29, 1.79], [2.79, 10.48, 11.92], [2.26, 6.76, 10.09], [1.53, 9.9, 7.58], [3.74, 0.14, 10.48], [12.41, 9.31, 9.9], [6.91, 0.84, 8.04], [10.84, 3.38, 6.97], [10.78, 1.94, 10.35]]}}, "density": {"method": "The volume that VASP's r²SCAN+rVV10 gave after the learned potential's quench.", "known_error": "It was about 4% under the measured density in 32 chalcogenide glasses and films.", "g_per_cm3": 4.88}, "thermal_conductivity": {"method": "Calculated by the harmonic theory of Allen and Feldman, in r²SCAN+rVV10 without spin, by our plane-wave PAW DFT code. That relaxed the cell's atoms again at its volume, to 0.003 eV/Å, and found its force constants by perturbation theory, at 420 eV and Γ. They were interpolated to 4×4×4 wavevectors, with the long-ranged forces of the Born charges. A mode's diffusivity sums its couplings to the others by the heat flux, and we gave that sum's delta function a Gaussian's standard deviation of 0.54 meV, which is four spacings of the lower half of the modes. The modes have Bose–Einstein statistics, and the structure is frozen at every temperature. Anharmonicity, the long free paths of sound waves, any electrons' heat and a film's interfaces are left out.", "known_error": "It usually reads low, and it failed its check on changes. For about 35 chalcogenide glasses and films at room temperature, it gave a median of about 0.75 of the measured value, and 0.6 to 1.15 for eight in ten. Most bulk selenides read about 0.7, as did Ge₂Sb₂Te₅, the best-measured film, while one laboratory's films and two Te-rich glasses mostly read high. It followed the changes among bulk Ge–Ga–Se glasses, but among like tellurides it did worse than assuming none. Other temperatures are unchecked, and many such glasses soften or crystallise below 600 K.", "at_300_k_w_per_m_k": 0.271, "along_x_y_and_z_at_300_k_w_per_m_k": [0.289, 0.255, 0.268], "by_temperature_w_per_m_k": {"100 K": 0.228, "150 K": 0.252, "200 K": 0.262, "250 K": 0.268, "300 K": 0.271, "400 K": 0.274, "500 K": 0.275, "600 K": 0.276}}, "dielectric_response": {"method": "Perturbation theory in r²SCAN+rVV10 by our DFT code, on one shifted k-point, with the ions' part from the harmonic modes at Γ. One soft mode can dominate that part in a cell.", "known_error": "These weren't checked against measurements, and defect levels in a quenched cell's gap can inflate them. In 99 chalcogenide cells the electronic constant was a median 6% above that of a method in VASP, and the static one 9%. In this cell, the program warned that the k-points may be too few for this response.", "electronic_dielectric_constant": 12.9, "static_dielectric_constant": 17.6, "mean_born_charges_e": {"Ga": 2.44, "Ge": 0.54, "Se": -2.09}}, "run_times": ["r²SCAN+rVV10 relaxation, perturbation theory with a field and Allen–Feldman sums in our DFT code (97 atoms): 2,657 s on 16 vCPUs (AMD EPYC)."]}